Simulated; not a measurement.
{"formula": "CuAlTe2", "space_group": "I-42d", "property": "formation and cohesive energy", "units": {"formation energy": "eV per atom", "cohesive energy": "eV per atom"}, "notes": ["The measured volume is a single paper's, mostly at room temperature, and other papers' can differ from it by 1 or 2%.", "These energies are for 0 K, without zero-point motion, and without spin–orbit coupling unless their method names it.", "The starting structure is a calculated one from the Materials Project, with 8 atoms in the primitive cell.", "A method without structure_from relaxed the crystal itself. Its time sums all of its runs on this crystal, with any search of magnetic orders. A method with structure_from starts from that ground state, whose runs its time leaves out, and so does one with relaxed_again_from, which then relaxes the crystal by its own method. Runs on elements and free atoms, which many crystals share, are mostly left out too. Machines differ, so like runs' times can differ severalfold. K-points are counted before symmetry."], "calculated": {"the local density approximation": [{"method": "LDA", "program": "our DFT code", "notes": ["Its PAW files were made for PBE, and in tests two programs' LDA formation energies typically differed by 0.01 eV per atom, and by 0.02 in oxides."], "values": {"formation energy": -0.298}, "volume_above_measured_percent": -1.0, "vCPU_hours": 0.059, "longest_run": "Our DFT code, LDA single point (8 atoms, 200 k-points): 13 s on 4 vCPUs (AMD EPYC)"}], "GGAs": [{"method": "AM05", "program": "VASP 6.6.1", "values": {"formation energy": -0.276}, "volume_above_measured_percent": 2.8}, {"method": "BLYP", "program": "our DFT code", "values": {"formation energy": -0.486}, "volume_above_measured_percent": 13.2, "vCPU_hours": 0.083, "longest_run": "Our DFT code, BLYP single point with band energies (8 atoms, 5×5×5 k-mesh, bands at 61 k-points): 26 s on 4 vCPUs (AMD EPYC)"}, {"method": "PBE", "program": "VASP 6.6.1", "values": {"formation energy": -0.339}, "volume_above_measured_percent": 6.7}, {"method": "PBE", "program": "our DFT code", "values": {"formation energy": -0.338}, "volume_above_measured_percent": 6.6, "vCPU_hours": 0.054, "longest_run": "Our DFT code, PBE single point (8 atoms, 200 k-points): 13 s on 4 vCPUs (AMD EPYC)"}, {"method": "PBEsol", "program": "our DFT code", "values": {"formation energy": -0.288}, "volume_above_measured_percent": 1.8, "vCPU_hours": 0.049, "longest_run": "Our DFT code, PBEsol relaxation (8 atoms, 75 k-points, 5 steps): 10 s on 4 vCPUs (AMD EPYC)"}, {"method": "PBEsol", "program": "VASP 6.6.1", "values": {"formation energy": -0.288}, "volume_above_measured_percent": 2.2}, {"method": "revPBE", "program": "our DFT code", "values": {"formation energy": -0.354}, "volume_above_measured_percent": 9.2, "vCPU_hours": 0.077, "longest_run": "Our DFT code, revPBE single point with band energies (8 atoms, 5×5×5 k-mesh, bands at 70 k-points): 16 s on 4 vCPUs (AMD EPYC)"}, {"method": "RPBE", "program": "our DFT code", "values": {"formation energy": -0.348}, "volume_above_measured_percent": 10.3, "vCPU_hours": 0.078, "longest_run": "Our DFT code, RPBE single point with band energies (8 atoms, 5×5×5 k-mesh, bands at 61 k-points): 15 s on 4 vCPUs (AMD EPYC)"}], "GGAs with dispersion forces": [{"method": "BEEF-vdW", "program": "VASP 6.6.1", "values": {"formation energy": -0.338}, "volume_above_measured_percent": 9.0}, {"method": "optB86b-vdW", "program": "VASP 6.6.1", "values": {"formation energy": -0.31}, "volume_above_measured_percent": 4.7}, {"method": "optB88-vdW", "program": "VASP 6.6.1", "values": {"formation energy": -0.371}, "volume_above_measured_percent": 6.4}, {"method": "PBE+D3", "program": "our DFT code", "values": {"formation energy": -0.245}, "volume_above_measured_percent": 2.1, "vCPU_hours": 0.052, "longest_run": "Our DFT code, PBE+D3 single point (8 atoms, 200 k-points): 11 s on 4 vCPUs (AMD EPYC)"}, {"method": "rev-vdW-DF2", "program": "VASP 6.6.1", "values": {"formation energy": -0.322}, "volume_above_measured_percent": 5.1}, {"method": "revPBE+D3", "program": "our DFT code", "values": {"formation energy": -0.173}, "volume_above_measured_percent": 0.3, "vCPU_hours": 0.06, "longest_run": "Our DFT code, revPBE+D3 single point (8 atoms, 200 k-points): 13 s on 4 vCPUs (AMD EPYC)"}, {"method": "rVV10", "program": "VASP 6.6.1", "values": {"formation energy": -0.315}, "volume_above_measured_percent": 8.5}, {"method": "vdW-DF-cx", "program": "VASP 6.6.1", "values": {"formation energy": -0.281}, "volume_above_measured_percent": 3.3}, {"method": "vdW-DF2", "program": "VASP 6.6.1", "values": {"formation energy": -0.45}, "volume_above_measured_percent": 16.0}, {"method": "vdW-DF3-opt2", "program": "VASP 6.6.1", "values": {"formation energy": -0.317}, "volume_above_measured_percent": 4.5}], "meta-GGAs": [{"method": "LAK", "program": "VASP 6.6.1", "values": {"formation energy": -0.415}, "volume_above_measured_percent": 9.4}, {"method": "MS2", "program": "VASP 6.6.1", "values": {"formation energy": -0.35}, "volume_above_measured_percent": 1.7}, {"method": "OFR2", "program": "VASP 6.6.1", "notes": ["In our tests this functional took one or more elements, which it isn't run on, to energies that seem too low by over 0.1 eV per atom. A compound could do the same."], "values": {"formation energy": -0.37}, "volume_above_measured_percent": 1.7}, {"method": "revTPSS", "program": "VASP 6.6.1", "notes": ["In our tests this functional took one or more elements, which it isn't run on, to energies that seem too low by over 0.1 eV per atom. A compound could do the same."], "values": {"formation energy": -0.236}, "volume_above_measured_percent": 3.1}, {"method": "r²SCAN", "program": "our DFT code", "values": {"formation energy": -0.425, "cohesive energy": 3.43}, "volume_above_measured_percent": 4.0, "vCPU_hours": 0.092, "longest_run": "Our DFT code, r²SCAN single point with band energies (8 atoms, 75 k-points, bands at 49 k-points): 33 s on 4 vCPUs (AMD EPYC 7R43)"}, {"method": "r²SCAN", "program": "VASP 6.6.1", "values": {"formation energy": -0.426, "cohesive energy": 3.43}, "volume_above_measured_percent": 3.9}, {"method": "r²SCAN", "program": "ABINIT 10.8.3", "values": {"formation energy": -0.419}, "volume_above_measured_percent": 4.6}, {"method": "r²SCAN+D3", "program": "our DFT code", "values": {"formation energy": -0.387}, "volume_above_measured_percent": 2.2, "vCPU_hours": 0.078, "longest_run": "Our DFT code, r²SCAN+D3 relaxation (8 atoms, 75 k-points, 5 steps): 13 s on 4 vCPUs (AMD EPYC)"}, {"method": "r²SCAN+D4", "program": "our DFT code", "values": {"formation energy": -0.401}, "volume_above_measured_percent": 2.7, "vCPU_hours": 0.066, "longest_run": "Our DFT code, r²SCAN+D4 single point (8 atoms, 200 k-points): 15 s on 4 vCPUs (AMD EPYC)"}, {"method": "r²SCAN+rVV10", "program": "our DFT code", "values": {"formation energy": -0.398, "cohesive energy": 3.62}, "volume_above_measured_percent": 2.6, "vCPU_hours": 0.063, "longest_run": "Our DFT code, r²SCAN+rVV10 relaxation (8 atoms, 75 k-points, 5 steps): 21 s on 4 vCPUs (AMD EPYC)"}, {"method": "r²SCAN-L", "program": "VASP 6.6.1", "notes": ["In our tests this functional took one or more elements, which it isn't run on, to energies that seem too low by over 0.1 eV per atom. A compound could do the same."], "values": {"formation energy": -0.407}, "volume_above_measured_percent": 3.8}, {"method": "SCAN", "program": "VASP 6.6.1", "values": {"formation energy": -0.377}, "volume_above_measured_percent": 2.7}, {"method": "r²SCAN+rVV10, corrected for spin–orbit coupling", "program": "our DFT code", "structure_from": "r²SCAN+rVV10", "spin_orbit_shift_from": {"formation energy": "r²SCAN+rVV10+SOC in our DFT code"}, "values": {"formation energy": -0.388}, "vCPU_hours": 0.092, "longest_run": "Our DFT code, r²SCAN+rVV10+SOC single point with band energies (8 atoms, 32 k-points, bands at 9 k-points): 31 s on 4 vCPUs (AMD EPYC)"}, {"method": "r²SCAN, corrected for spin–orbit coupling", "program": "our DFT code", "structure_from": "r²SCAN", "spin_orbit_shift_from": {"formation energy": "r²SCAN+SOC in our DFT code"}, "values": {"formation energy": -0.414}, "vCPU_hours": 0.073, "longest_run": "Our DFT code, r²SCAN+SOC single point with band energies (8 atoms, 32 k-points, bands at 9 k-points): 14 s on 4 vCPUs (Intel Xeon 6975P-C)"}], "hybrid functionals": [{"method": "B3LYP", "program": "our DFT code", "values": {"formation energy": -0.616}, "volume_above_measured_percent": 10.2, "vCPU_hours": 0.51, "longest_run": "Our DFT code, B3LYP single point with band energies (8 atoms, 75 k-points, bands at 3 k-points): 53 s on 16 vCPUs (Intel Xeon)"}, {"method": "HSE06", "program": "our DFT code", "values": {"formation energy": -0.514}, "volume_above_measured_percent": 5.0, "vCPU_hours": 0.42, "longest_run": "Our DFT code, HSE06 single point with band energies (8 atoms, 75 k-points, bands at 4 k-points): 49 s on 16 vCPUs (Intel Xeon)"}, {"method": "HSE06+D3", "program": "our DFT code", "values": {"formation energy": -0.411}, "volume_above_measured_percent": -0.2, "vCPU_hours": 0.39, "longest_run": "Our DFT code, HSE06+D3 relaxation (8 atoms, 3×3×3 k-mesh, 5 steps): 39 s on 16 vCPUs (AMD EPYC)"}, {"method": "HSEsol", "program": "our DFT code", "values": {"formation energy": -0.489}, "volume_above_measured_percent": 1.8, "vCPU_hours": 0.61, "longest_run": "Our DFT code, HSEsol relaxation (8 atoms, 3×3×3 k-mesh, 4 steps): 76 s on 16 vCPUs (AMD EPYC)"}, {"method": "PBE0", "program": "our DFT code", "values": {"formation energy": -0.529}, "volume_above_measured_percent": 4.8, "vCPU_hours": 0.33, "longest_run": "Our DFT code, PBE0 single point with band energies (8 atoms, 75 k-points, bands at 4 k-points): 34 s on 16 vCPUs (AMD EPYC)"}, {"method": "r²SCAN0", "program": "our DFT code", "values": {"formation energy": -0.579}, "volume_above_measured_percent": 3.7, "vCPU_hours": 0.34, "longest_run": "Our DFT code, r²SCAN0 single point with band energies (8 atoms, 75 k-points, bands at 4 k-points): 37 s on 16 vCPUs (AMD EPYC)"}, {"method": "r²SCANh", "program": "our DFT code", "values": {"formation energy": -0.49}, "volume_above_measured_percent": 3.9, "vCPU_hours": 0.32, "longest_run": "Our DFT code, r²SCANh single point with band energies (8 atoms, 75 k-points, bands at 4 k-points): 27 s on 16 vCPUs (AMD EPYC)"}, {"method": "HSE06, corrected for spin–orbit coupling", "program": "our DFT code", "structure_from": "HSE06", "spin_orbit_shift_from": {"formation energy": "r²SCAN+SOC in our DFT code"}, "values": {"formation energy": -0.503}, "vCPU_hours": 0.25, "longest_run": "Our DFT code, HSE06+SOC single point (8 atoms, 16 k-points): 44 s on 16 vCPUs (Intel Xeon)"}]}}